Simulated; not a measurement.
{"formula": "BiGaTe", "space_group": "Cm", "property": "point defect", "of": {"defect": "Se on Te's site", "site": ["Te", "2a", 0.7798, 0, 0.2101]}, "method": {"name": "HSE06 supercell at one k-point, with the atoms held where r²SCAN+rVV10 left them after a search in PBEsol, and corrected for its size", "program": "VASP 6.6.1, with our DFT code for the band gap and the permittivities, and pydefect 0.10.1 for the correction"}, "notes": ["Charges from +2 to −2 were calculated, in a supercell of 48 atoms whose images lie 10.8 Å apart. There, at one mean-value k-point, away from Γ, VASP relaxed 16 defect structures with PBEsol, and then, with r²SCAN+rVV10, the best at each charge that the defect held. A relaxation stops, often at its first step in the second functional, once it is predicted to gain under 4 meV more in the first or 8 meV in the second, and that gain is counted. One that runs out of steps may have up to 50 meV left. The size correction (after Kumagai and Oba) uses a static permittivity of 9.5 to 13.8 by axis. Of two sites it is on the one that is lowest at a charge of 0, by 0.01 eV in PBEsol. Its other charges were started only there, and on another site its levels may differ.", "An electron that might trap itself beside it wasn't sought. Only the nearest neighbours are listed, so longer bonds may be left out.", "The remaining notes are on the crystal's structure and ground state.", "The ground state's two gaps alone don't show whether spin–orbit coupling has inverted the bands.", "Without spin–orbit coupling, the gap in r²SCAN+rVV10 of a compound of Pb, Bi or Po can be far wider than the real one, as it is in PbTe and Bi₂Te₃.", "With spin–orbit coupling a gap in r²SCAN+rVV10 is usually too narrow, unless the bands are inverted, so it needn't be nearer the real one than the gap without."], "structure": {"cell": {"a": 16.307, "b": 4.151, "c": 6.856, "beta": 115.49}, "sites": [["Bi", "2a", 0, 0, 0], ["Bi", "2a", 0.4931, 0, 0.678], ["Ga", "2a", 0.1836, 0, 0.2512], ["Ga", "2a", 0.674, 0, 0.7872], ["Te", "2a", 0.2502, 0, 0.6809], ["Te", "2a", 0.7798, 0, 0.2101]], "relaxed_in": "r²SCAN+rVV10", "starting_structure": "a calculated one from the Alexandria database"}, "values": {"host_band_gap_eV": 1.5, "stable_charges": [0], "transition_levels": []}, "ground_state": {"method": "r²SCAN+rVV10", "program": "our DFT code", "energy_above_hull_meV_per_atom": 52, "magnetic_order": "none"}, "notes_on_the_results": {"notes": ["VASP then ran HSE06 on one of the defect's structures and on the perfect cell, with the atoms held. Those are the states that were stable in r²SCAN or might become so, and the hybrid hasn't tested any other charge. The valence-band top is the perfect cell's highest level, moved by r²SCAN's step from its k-point to the true top, and the gap of 1.5 eV is HSE06's by our DFT code. These values leave out spin–orbit coupling, which narrows the ground state's gap by 0.59 eV.", "The defect is neutral at every Fermi level, with no level found in the gap. No positive state was found to be stable in the gap. No negative state was found to be stable in the gap.", "Counting from the valence-band top, the study from r²SCAN+rVV10's energies, in the same gap, has no level in the gap.", "At a charge of 0, it has 3 Ga at 2.49 to 2.52 Å, where Te had 3 Ga at 2.66 to 2.69 Å."], "on_the_method": {"known_error": "This sort of defect wasn't checked systematically, but donors' levels deeper than 0.1 eV were 0.3 eV from measured ones on average, and anion vacancies' 0.5 eV."}}, "run_times": {"this_property": ["Our DFT code, r²SCAN single point, 2 runs (6 atoms): 8 s (48 k-points) and 18 s (200 k-points) on 4 vCPUs (AMD EPYC).", "Our DFT code, r²SCAN single point with band energies, 5 runs (6 atoms): from 10 s (48 k-points, bands at 11 k-points) to 24 s (135 k-points, bands at 4 k-points) on 4 vCPUs, summing to 90 s.", "Our DFT code, HSE06 single point with band energies (6 atoms, 80 k-points, bands at 5 k-points): 3.4 min on 16 vCPUs (Intel Xeon).", "Our DFT code, r²SCAN DFPT Γ-point phonons, permittivity and Born charges with their ground state (6 atoms, 135 k-points, 525-point k-mesh for the density and further k-points of its own for the field's response): 2.6 min on 16 vCPUs (Intel Xeon).", "pydefect, finite-size charge corrections, 12 runs: 2 s each on 4 vCPUs (Intel Xeon), summing to 24 s.", "Its runs, timed or not, include those on the perfect crystal, and the semilocal search for the defect's structures."]}}